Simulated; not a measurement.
{"series": "Permittivity and gap: rutile TiO₂ with n times 1 Mg for Ti and 2 F for O, in the lowest arrangement found, stress-free", "what_changes": "the share", "about": "These values are gathered from the members' own records, and the series may have further members that aren't given here. A pair of members is compared in the methods that have both. The methods disagree on it if two put it in opposite orders, each by more than any stated margin, and it's otherwise too close to tell if one is within that margin. Signs are counted likewise. A percentage is null where the mean size is within the margin. Agreement between methods doesn't show that they're right.", "quantities": [{"quantity": "1000 over the mean static permittivity", "methods_and_checks": [{"for": ["n = 0"], "about": "DFT in VASP at 0 K, in small ordered cells, from structures that the learned potential PET-MAD proposed. Each functional has its own relaxations. A ferroelectric cell's permittivity is that of one frozen domain. So a dopant or strain that makes it more polar can lower it here, and yet raise it at room temperature, by bringing the Curie point nearer. No such permittivity has a check against measurements. Of the checks against measurements that bear on such cells, r²SCAN+rVV10 passed 1 and missed 2, as the members' records say. Undoped rutile TiO₂ is much too soft here. Its permittivity in r²SCAN+rVV10 is about 270 along a and 440 along c, against a measured 90 and 167 at room temperature, and 115 and 251 at 4 K (Samara and Peercy). So it probably turns polar too readily with strain or dopants. In PBEsol even the stress-free crystal distorts, by its vibration at (½, ½, ¼), which the real one doesn't."}, {"for": ["n = 1 in 16 formula units, Ti₁₅MgO₃₀F₂", "n = 1 in 8 formula units, Ti₇MgO₁₄F₂"], "about": "DFT in VASP at 0 K, in small ordered cells, from structures that the learned potential PET-MAD proposed. Each functional has its own relaxations. A ferroelectric cell's permittivity is that of one frozen domain. So a dopant or strain that makes it more polar can lower it here, and yet raise it at room temperature, by bringing the Curie point nearer. No such permittivity has a check against measurements. Of the checks against measurements that bear on such cells, r²SCAN+rVV10 passed 1 and missed 3, as the members' records say. It missed the check of changes with doping and alloying. A doped cell is one arrangement in one shape of cell, either of which can decide the sign of a change. Undoped rutile TiO₂ is much too soft here. Its permittivity in r²SCAN+rVV10 is about 270 along a and 440 along c, against a measured 90 and 167 at room temperature, and 115 and 251 at 4 K (Samara and Peercy). So it probably turns polar too readily with strain or dopants. In PBEsol even the stress-free crystal distorts, by its vibration at (½, ½, ¼), which the real one doesn't."}], "members": [{"member": "n = 0", "note": "Its own record lists a doubt.", "r²SCAN+rVV10": 3.1, "PBEsol": 2.1, "LDA": 4.1}, {"member": "n = 1 in 16 formula units, Ti₁₅MgO₃₀F₂", "note": "By formal charges, its ions' shifts give a polarisation in µC/cm² of 0 in r²SCAN+rVV10, 3.8 in PBEsol and 0 in the LDA. Its own record lists a doubt.", "r²SCAN+rVV10": 3.1, "PBEsol": 2.3, "LDA": 5.3}, {"member": "n = 1 in 8 formula units, Ti₇MgO₁₄F₂", "note": "Its own record lists a doubt.", "r²SCAN+rVV10": 8.9, "PBEsol": 4.5, "LDA": 10.9}], "agreement": {"margin": 0.3, "all methods": {"on_each_member's_sign": {"agree": 3, "disagree": 0}, "on_each_pair's_order": {"agree": 2, "disagree": 0, "too_close_to_tell": 1}}, "PBEsol against r²SCAN+rVV10": {"on_each_member's_sign": {"agree": 3, "disagree": 0}, "on_each_pair's_order": {"agree": 2, "disagree": 0, "too_close_to_tell": 1}, "mean_difference": -2.07, "mean_absolute_difference_as_percent_of_the_mean_size": 41.1, "mean_absolute_difference_in_changes_between_members_as_percent_of_their_mean_size": 62.1}, "LDA against r²SCAN+rVV10": {"on_each_member's_sign": {"agree": 3, "disagree": 0}, "on_each_pair's_order": {"agree": 2, "disagree": 0, "too_close_to_tell": 1}, "mean_difference": 1.73, "mean_absolute_difference_as_percent_of_the_mean_size": 34.4, "mean_absolute_difference_in_changes_between_members_as_percent_of_their_mean_size": 20.7}}}, {"quantity": "the permittivity between fields of ±1 MV/cm along the most polarisable axis", "methods_and_checks": [{"for": ["n = 0"], "about": "DFT in VASP at 0 K, in small ordered cells, from structures that the learned potential PET-MAD proposed. Each functional has its own relaxations. Of the checks against measurements that bear on such cells, r²SCAN+rVV10 passed none and missed 1, as the members' records say."}, {"for": ["n = 1 in 16 formula units, Ti₁₅MgO₃₀F₂", "n = 1 in 8 formula units, Ti₇MgO₁₄F₂"], "about": "DFT in VASP at 0 K, in small ordered cells, from structures that the learned potential PET-MAD proposed. Each functional has its own relaxations. Of the checks against measurements that bear on such cells, r²SCAN+rVV10 passed none and missed 1, as the members' records say. A doped cell is one arrangement in one shape of cell, either of which can decide the sign of a change."}], "members": [{"member": "n = 0", "note": "Its own record lists a doubt.", "r²SCAN+rVV10": 304.0, "PBEsol": 415.0, "LDA": 272.0}, {"member": "n = 1 in 16 formula units, Ti₁₅MgO₃₀F₂", "note": "Its own record lists a doubt.", "r²SCAN+rVV10": 149.0, "PBEsol": 188.0, "LDA": 122.0}, {"member": "n = 1 in 8 formula units, Ti₇MgO₁₄F₂", "note": "Its own record lists a doubt.", "r²SCAN+rVV10": 97.7, "PBEsol": 122.0, "LDA": 85.9}], "agreement": {"margin": 8.2, "all methods": {"on_each_member's_sign": {"agree": 3, "disagree": 0}, "on_each_pair's_order": {"agree": 3, "disagree": 0}}, "PBEsol against r²SCAN+rVV10": {"on_each_member's_sign": {"agree": 3, "disagree": 0}, "on_each_pair's_order": {"agree": 3, "disagree": 0}, "mean_difference": 58.1, "mean_absolute_difference_as_percent_of_the_mean_size": 31.7, "mean_absolute_difference_in_changes_between_members_as_percent_of_their_mean_size": 42.0}, "LDA against r²SCAN+rVV10": {"on_each_member's_sign": {"agree": 3, "disagree": 0}, "on_each_pair's_order": {"agree": 3, "disagree": 0}, "mean_difference": -23.6, "mean_absolute_difference_as_percent_of_the_mean_size": 12.9, "mean_absolute_difference_in_changes_between_members_as_percent_of_their_mean_size": 9.8}}}, {"quantity": "the gap, in eV", "methods_and_checks": [{"for": ["n = 0"], "about": "DFT in VASP at 0 K, in small ordered cells, from structures that the learned potential PET-MAD proposed. Each functional has its own relaxations, but for the hybrids and any G₀W₀, which are on the r²SCAN+rVV10 structures. Of the checks against measurements that bear on such cells, HSE06 passed 1 and missed none, as the members' records say."}, {"for": ["n = 1 in 16 formula units, Ti₁₅MgO₃₀F₂", "n = 1 in 8 formula units, Ti₇MgO₁₄F₂"], "about": "DFT in VASP at 0 K, in small ordered cells, from structures that the learned potential PET-MAD proposed. Each functional has its own relaxations, but for the hybrids and any G₀W₀, which are on the r²SCAN+rVV10 structures. Of the checks against measurements that bear on such cells, HSE06 passed 1 and missed none, as the members' records say. A doped cell is one arrangement in one shape of cell, either of which can decide the sign of a change."}], "members": [{"member": "n = 0", "note": "Its own record lists a doubt.", "r²SCAN+rVV10": 2.21, "PBEsol": 1.87, "LDA": 1.84, "HSE06": 3.4, "dielectric-dependent hybrid": 3.0, "G₀W₀": 3.56}, {"member": "n = 1 in 16 formula units, Ti₁₅MgO₃₀F₂", "note": "Its own record lists a doubt.", "r²SCAN+rVV10": 2.34, "PBEsol": 2.01, "LDA": 1.96, "HSE06": 3.54, "dielectric-dependent hybrid": 3.26}, {"member": "n = 1 in 8 formula units, Ti₇MgO₁₄F₂", "note": "Its own record lists a doubt.", "r²SCAN+rVV10": 2.52, "PBEsol": 2.15, "LDA": 2.14, "HSE06": 3.74, "dielectric-dependent hybrid": 3.62}], "agreement": {"margin": 0.02, "all methods": {"on_each_member's_sign": {"agree": 3, "disagree": 0}, "on_each_pair's_order": {"agree": 3, "disagree": 0}}, "PBEsol against r²SCAN+rVV10": {"on_each_member's_sign": {"agree": 3, "disagree": 0}, "on_each_pair's_order": {"agree": 3, "disagree": 0}, "mean_difference": -0.347, "mean_absolute_difference_as_percent_of_the_mean_size": 14.7, "mean_absolute_difference_in_changes_between_members_as_percent_of_their_mean_size": 12.9}, "LDA against r²SCAN+rVV10": {"on_each_member's_sign": {"agree": 3, "disagree": 0}, "on_each_pair's_order": {"agree": 3, "disagree": 0}, "mean_difference": -0.377, "mean_absolute_difference_as_percent_of_the_mean_size": 16.0, "mean_absolute_difference_in_changes_between_members_as_percent_of_their_mean_size": 3.2}, "HSE06 against r²SCAN+rVV10": {"on_each_member's_sign": {"agree": 3, "disagree": 0}, "on_each_pair's_order": {"agree": 3, "disagree": 0}, "mean_difference": 1.2, "mean_absolute_difference_as_percent_of_the_mean_size": 51.1, "mean_absolute_difference_in_changes_between_members_as_percent_of_their_mean_size": 9.7}, "dielectric-dependent hybrid against r²SCAN+rVV10": {"on_each_member's_sign": {"agree": 3, "disagree": 0}, "on_each_pair's_order": {"agree": 3, "disagree": 0}, "mean_difference": 0.937, "mean_absolute_difference_as_percent_of_the_mean_size": 39.7, "mean_absolute_difference_in_changes_between_members_as_percent_of_their_mean_size": 100.0}}}]}